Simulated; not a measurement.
{"formula": "SbAsP2", "space_group": "Cm", "property": "Pockels effect", "method": {"name": "r²SCAN perturbation theory for χ⁽²⁾, the Raman tensors and the Born charges, and r²SCAN+rVV10 finite displacements for the vibrations at Γ, in a clamped cell at 0 K and at low optical frequency", "program": "The DFT code, with our own scripts for combining those by Veithen, Gonze and Ghosez's formula", "known_error": "The error of these figures isn't known, since our tests against measurement counted no such run."}, "notes": ["The values leave out spin–orbit coupling."], "caution": "Some of these results are doubtful; see the notes after them.", "values": {"largest_r_pm_per_V": null, "largest_n3r_pm_per_V": null, "largest_n3r_over_the_permittivity_along_the_field_pm_per_V": null}, "structure": {"cell": {"a": 11.224, "b": 3.666, "c": 4.533, "beta": 91.51}, "sites": [["Sb", "2a", 0, 0, 0], ["As", "2a", 0.2317, 0, 0.1912], ["P", "2a", 0.5307, 0, 0.6198], ["P", "2a", 0.7229, 0, 0.5332]], "relaxed_in": "r²SCAN+rVV10", "starting_structure": "a calculated one from the Alexandria database"}, "ground_state": {"method": "r²SCAN+rVV10", "program": "dft", "energy_above_hull_meV_per_atom": 69, "magnetic_order": "none"}, "notes_on_the_results": {"notes": ["This run failed a check, so its figures are only in these notes, as calculated, and aren't given as values. In r²SCAN+rVV10 the gap is only 0.16 eV, under our limit of 0.3 eV, below which a response of third order may be far off. In r²SCAN+rVV10 the least direct gap is only 0.38 eV, under our limit of 0.7 eV, below which a response of third order depends strongly on the gap, and may not be converged.", "The electrons' response keeps r²SCAN's own gap, which is about 0.3 eV on its k-mesh, though a mesh can miss the band edges. The cell is clamped, as above its acoustic resonances, so the part that a piezoelectric strain adds is left out.", "r in pm/V, with its electrons' and its ions' parts in brackets, and x along a, y along b and z normal to both: r₁₁ = −102 (−92.5, −9.37), r₁₃ = +8.32 (+5.82, +2.50), r₃₃ = −8.05 (−8.27, +0.22), r₂₁ = −6.86 (−6.32, −0.54), r₆₂ = −6.24 (−6.83, +0.59), r₄₂ = −5.49 (−4.71, −0.78), and the other independent entries are smaller.", "The largest coefficient for any polarisation of the light and direction of the field is 102 pm/V, for light polarised along a and a field at θ = 85° from z and φ = 180° from x. The clamped permittivity along that field is 19.0.", "Of that coefficient, taken as positive, the electrons give +92.6 pm/V and the ions +9.54. The ions' largest parts come from the vibrations at 109 cm⁻¹ (+10.6 pm/V, with its kinetic energy 71% on P, 17% on Sb and 12% on As) and 188 cm⁻¹ (−1.46 pm/V, with 64% on As and 35% on Sb).", "The electrons' refractive index n at low frequency is 4.241 for light polarised at θ = 83° from z and φ = 0° from x; 4.392 along b; 4.473 at θ = 7° from z and φ = 180° from x (x lies along a, and z is normal to a and b). A field E changes the refractive index n by −n³rE/2.", "The product n³r reaches 7823 pm/V, for about the same light and field as r.", "The ratio of n³r to the clamped permittivity along the field reaches 413 pm/V, for about the same light and field as r.", "The remaining notes are on the crystal's structure and ground state.", "In r²SCAN+rVV10, a gap as narrow as this crystal's is often half the real one, or less."]}, "run_times": {"this_property": ["r²SCAN DFPT Raman tensors and χ⁽²⁾ with their ground state (4 atoms, 245 k-points, 3,328-point k-mesh for the density and further k-points of its own for the field's response): 10 min on 16 vCPUs (AMD EPYC).", "r²SCAN+rVV10 finite-difference Γ-point phonons with their ground state (4 atoms, 400 k-points): 43 s on 16 vCPUs (Intel Xeon).", "r²SCAN DFPT permittivity and Born charges with their ground state (4 atoms, 400 k-points, 3,840-point k-mesh for the density and further k-points of its own for the field's response): 2.8 min on 16 vCPUs (Intel Xeon).", "Together these used 3.7 vCPU-hours."]}}